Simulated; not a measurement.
{"film": "borosilicate glass with four B to 15 Si", "guest": "Sb", "method": "Plane-wave PAW DFT in our DFT code, at Γ, in fixed periodic cells with one added atom of the guest. Many starts were proposed by a learned potential, and r²SCAN found every structure here, with a cutoff of 330 eV, coarse grids and a held total spin. Energies are single points at those structures, with a free spin and the program's search for lower electronic states, in r²SCAN, r²SCAN+rVV10 and PBEsol at 570 eV, and in HSE06 and DD-PBE0 at 510 eV. (The cutoffs are smooth, and the program's warnings quote their upper ends, 10% higher.) Another method may prefer another site, spin or path than r²SCAN's. DD-PBE0 is PBE0 with 1/ε∞ of exact exchange, here 0.47. A full shell with a wide gap was tested for a magnetic state only in r²SCAN. There is no spin–orbit coupling, and no thermal or zero-point term. A cell's highest filled and lowest empty Kohn–Sham levels are given where they lie at the guest, shifted for its images, which can put them outside the gap.", "cells": "The film is modelled by 5 periodic cells, with no surface, which were chosen from 12 for a low energy and a wide gap. Each was built from chosen groups, with no dangling bond, by Wooten, Winer and Weaire's bond switching on our own rough springs, at a chosen 2.12 g/cm³, so its chemistry is assumed, and a deposited film has more defects. The learned potential PET-MAD-S 1.6 then relaxed each, with or without a brief anneal, and kept whichever of 40 or more local disturbances lowered it, and r²SCAN+rVV10 relaxed it to zero stress. This record uses 2 of them.", "check_against_measurements": "We found no measured energy of solution or charge level to check these against. Ten ions' bonds in silica, two silicate glasses and As₂Se₃ were a mean of 3.7% from those in X-ray absorption, and mostly too long, which missed our mark of 3%. The measured ions have compensating charges nearby, which these lack, and six are in a glass of another composition.", "known_errors": "Cells scatter by a median 0.14 eV, and in 10 trials another seed's first search moved the stablest energy by a mean of 0.15 eV (each about 6% of a typical one), and at worst by 0.65 eV. In cells four times as large, 9 energies at charge +1 moved by a mean of 0.02 eV (about 1%), 16 at +2 by 0.10 eV (2%), and 10 at higher charges by 0.25 eV (5%), and at worst by 0.53 eV. About a tenth of charged sites have a potential that is centred away from the guest, and can be further off. VASP's r²SCAN, at the same structures, differed from 21 energies of solution by a mean of 0.04 eV (1.5%). A search twice as hard found a site over 0.1 eV lower for 16 of 81 charges, and ended that much higher for 3. Real films have rarer and deeper sites, and other defects, than a few small cells do, and their density may differ.", "film_alone": {"atoms_in_a_cell": {"Si": 30, "B": 8, "O": 72}, "density_g_per_cm3": 2.11, "r²SCAN_permittivity_at_Γ_as_a_median_of_three_cells": {"static": 3.62, "optical": 2.11}, "gap_at_Γ_eV": {"r²SCAN": 6.36, "r²SCAN+rVV10": 6.22, "PBEsol": 5.68, "HSE06": 7.48, "DD-PBE0": 10.54}}, "definitions": "An energy of solution is that of moving one atom from its own crystal (rhombohedral Sb, relaxed in each semilocal method on a dense mesh), or from the vacuum, to the lowest site found in a cell. Any electrons go to or from the middle of that method's gap. A real contact sets another Fermi level, and each eV higher adds the charge × 1 eV, so a negative energy needn't mean that the metal dissolves. A charge is the whole cell's, and needn't be the guest's oxidation state. Its images are corrected by Kumagai and Oba's scheme. Charges from −1 to +3 were tried. A learned potential relaxed over 100 starts in a cell, in its voids and its bonds, and at each charge r²SCAN relaxed the lowest few and some others. The guest replaces no atom, so a slow reaction with the film could end lower. A charge has values only if r²SCAN leaves no loose electron, hole or spin in the film in at least half of the cells, though the film's own bonds may take up or give a pair of electrons. A level under 0 or over the gap lies in a band. Two of the film's atoms count as bonded up to 0.33 Å over their covalent radii's sum, unless both are Si, Ge, B or P and they share two or more N, O or C neighbours. A bond is listed as broken or made only if their distance also changes by over 0.5 Å, and a metal's contacts with metals, Si or Ge aren't listed.", "stablest_charge_at_mid-gap": {"r²SCAN": "0", "r²SCAN+rVV10": "0", "PBEsol": "0", "HSE06": "0", "DD-PBE0": "0"}, "its_mean_energy_of_solution_eV": {"from_its_crystal": {"r²SCAN": 2.44, "r²SCAN+rVV10": 2.34, "PBEsol": 3.07}, "from_the_free_atom": {"r²SCAN": -0.1, "r²SCAN+rVV10": -0.45, "PBEsol": -0.03, "HSE06": 0.13, "DD-PBE0": 0.13}}, "references'_moments_μB": {"the_free_atom": 3.0}, "mean_charge_levels_over_the_valence_edge_eV": {"r²SCAN": {"+3/+2": 0.33, "+2/+1": 1.27, "+1/0": 2.42, "0/−1": 4.96}, "r²SCAN+rVV10": {"+3/+2": 0.34, "+2/+1": 1.28, "+1/0": 2.42, "0/−1": 4.92}, "PBEsol": {"+3/+2": 0.31, "+2/+1": 1.24, "+1/0": 2.46, "0/−1": 4.09}, "HSE06": {"+3/+2": 1.17, "+2/+1": 2.11, "+1/0": 3.33, "0/−1": 5.9}, "DD-PBE0": {"+3/+2": 2.94, "+2/+1": 3.8, "+1/0": 5.15, "0/−1": 8.01}}, "methods_agree_on": {"the_stablest_charge": true, "the_sign_from_its_crystal": true, "the_sign_from_the_free_atom": false}, "by_charge": {"−1": {"mean_from_its_crystal_eV": {"r²SCAN": 4.23, "r²SCAN+rVV10": 4.15, "PBEsol": 4.32}, "mean_from_the_free_atom_eV": {"r²SCAN": 1.69, "r²SCAN+rVV10": 1.36, "PBEsol": 1.22, "HSE06": 2.29, "DD-PBE0": 2.87}, "r²SCAN_lowest_sites": {"cell 1": {"from_its_crystal_eV": 4.17, "charge_correction_in_that_eV": 0.39, "film's_bonds_changed": {"broken": {"Si–O": 1}}, "neighbours_Å": "O 2.09, B 2.38, Si 2.51", "guest's_Bader_charge_e": 0.51, "cell's_moment_μB": 0, "highest_filled_level": {"over_the_film's_valence_edge_eV": 3.88, "share_on_the_guest": 0.47}, "lowest_empty_level": {"over_the_film's_valence_edge_eV": 6.88, "share_on_the_guest": 0.45}, "atoms_within_3.6_Å_of_the_guest_xyz": "O 1.52 -1.38 0.39; B -0.97 -0.39 -2.13; Si -1.06 -2.09 0.91; O -2.18 0.36 -1.76; O -1.23 -1.79 -2.37; O -0.29 0.28 -3.21; Si 2.77 -1.71 -0.53; O -0.78 -2.10 2.53; O -0.38 -3.45 0.33; O 0.98 -0.24 3.39; O 2.95 0.72 1.88; O -2.65 -2.32 0.66; O 2.44 -1.59 -2.11"}, "cell 2": {"from_its_crystal_eV": 4.29, "charge_correction_in_that_eV": 0.47, "film's_bonds_changed": "none", "neighbours_Å": "B 2.43", "guest's_Bader_charge_e": -0.19, "cell's_moment_μB": 2.0, "guest's_Hirshfeld_moment_μB": 1.67, "highest_filled_level": {"over_the_film's_valence_edge_eV": 4.56, "share_on_the_guest": 0.74}, "lowest_empty_level": {"over_the_film's_valence_edge_eV": 6.47, "share_on_the_guest": 0.7}, "atoms_within_3.6_Å_of_the_guest_xyz": "B -0.40 -2.39 -0.04; O -1.81 -2.31 0.20; O 0.28 -3.13 1.02; O -0.14 -3.03 -1.32; O 0.92 0.90 -3.17; O 2.97 0.11 1.91"}}}, "0": {"mean_from_its_crystal_eV": {"r²SCAN": 2.44, "r²SCAN+rVV10": 2.34, "PBEsol": 3.07}, "mean_from_the_free_atom_eV": {"r²SCAN": -0.1, "r²SCAN+rVV10": -0.45, "PBEsol": -0.03, "HSE06": 0.13, "DD-PBE0": 0.13}, "r²SCAN_lowest_sites": {"cell 1": {"from_its_crystal_eV": 2.47, "film's_bonds_changed": "none", "neighbours_Å": "none (the nearest is O at 3.60)", "guest's_Bader_charge_e": 0.1, "cell's_moment_μB": 3.0, "guest's_Hirshfeld_moment_μB": 2.58, "highest_filled_level": {"over_the_film's_valence_edge_eV": 2.69, "share_on_the_guest": 0.81}, "lowest_empty_level": {"over_the_film's_valence_edge_eV": 5.08, "share_on_the_guest": 0.78}}, "cell 2": {"from_its_crystal_eV": 2.41, "film's_bonds_changed": "none", "neighbours_Å": "none (the nearest is O at 3.52)", "guest's_Bader_charge_e": 0.08, "cell's_moment_μB": 3.0, "guest's_Hirshfeld_moment_μB": 2.66, "highest_filled_level": {"over_the_film's_valence_edge_eV": 2.52, "share_on_the_guest": 0.84}, "lowest_empty_level": {"over_the_film's_valence_edge_eV": 4.87, "share_on_the_guest": 0.81}, "atoms_within_3.6_Å_of_the_guest_xyz": "O -0.55 -3.47 0.02"}}}, "+1": {"mean_from_its_crystal_eV": {"r²SCAN": 3.2, "r²SCAN+rVV10": 3.04, "PBEsol": 3.45}, "mean_from_the_free_atom_eV": {"r²SCAN": 0.66, "r²SCAN+rVV10": 0.25, "PBEsol": 0.35, "HSE06": 0.54, "DD-PBE0": 0.25}, "r²SCAN_lowest_sites": {"cell 1": {"from_its_crystal_eV": 3.22, "charge_correction_in_that_eV": 0.43, "film's_bonds_changed": "none", "neighbours_Å": "O 2.25", "guest's_Bader_charge_e": 0.83, "cell's_moment_μB": 2.0, "guest's_Hirshfeld_moment_μB": 1.65, "highest_filled_level": {"over_the_film's_valence_edge_eV": 1.04, "share_on_the_guest": 0.72}, "lowest_empty_level": {"over_the_film's_valence_edge_eV": 2.9, "share_on_the_guest": 0.78}, "atoms_within_3.6_Å_of_the_guest_xyz": "O 0.97 -2.03 -0.07; O -2.54 1.59 -0.82; O -0.72 3.04 0.43; B 2.39 -2.12 0.09; O -1.47 -2.89 -0.32; O 2.67 1.52 1.10; O 3.05 -1.04 0.54; O -3.08 -0.87 -0.77; Si 0.02 -3.45 -0.20"}, "cell 2": {"from_its_crystal_eV": 3.18, "charge_correction_in_that_eV": 0.44, "film's_bonds_changed": "none", "neighbours_Å": "O 2.41, O 2.43", "guest's_Bader_charge_e": 0.83, "cell's_moment_μB": 2.0, "guest's_Hirshfeld_moment_μB": 1.7, "highest_filled_level": {"over_the_film's_valence_edge_eV": 1.03, "share_on_the_guest": 0.74}, "lowest_empty_level": {"over_the_film's_valence_edge_eV": 2.9, "share_on_the_guest": 0.8}, "atoms_within_3.6_Å_of_the_guest_xyz": "O -0.80 -0.48 2.22; O 0.43 0.45 -2.35; O 2.80 0.31 -1.39; O -2.16 0.35 -2.42; O 1.49 0.50 2.88; O -3.06 -0.66 0.99; Si 0.45 -0.66 3.29; Si -0.90 1.01 -3.18; Si 2.02 0.56 -2.79; Si -2.47 -0.40 2.45"}}}, "+2": {"mean_from_its_crystal_eV": {"r²SCAN": 5.12, "r²SCAN+rVV10": 4.87, "PBEsol": 5.06}, "mean_from_the_free_atom_eV": {"r²SCAN": 2.58, "r²SCAN+rVV10": 2.08, "PBEsol": 1.96, "HSE06": 2.17, "DD-PBE0": 1.72}, "r²SCAN_lowest_sites": {"cell 1": {"from_its_crystal_eV": 5.38, "charge_correction_in_that_eV": 1.7, "film's_bonds_changed": "none", "neighbours_Å": "O 2.21, O 2.39, O 2.43", "guest's_Bader_charge_e": 1.49, "cell's_moment_μB": 1.0, "guest's_Hirshfeld_moment_μB": 0.84, "highest_filled_level": {"over_the_film's_valence_edge_eV": -1.0, "share_on_the_guest": 0.74}, "lowest_empty_level": {"over_the_film's_valence_edge_eV": 0.97, "share_on_the_guest": 0.76}, "atoms_within_3.6_Å_of_the_guest_xyz": "O -2.03 -0.83 -0.32; O -1.76 1.55 -0.41; O 1.09 -2.17 0.08; O 2.89 -0.89 0.80; Si -3.06 0.52 -0.52; B 2.48 -2.11 0.42; O -0.16 3.20 0.72; Si -2.06 -2.39 -1.00; O -1.24 -2.07 -2.34; O 0.43 2.16 -2.73; Si -1.40 3.20 -0.30; O -1.19 -3.34 -0.04"}, "cell 2": {"from_its_crystal_eV": 4.85, "charge_correction_in_that_eV": 1.63, "film's_bonds_changed": "none", "neighbours_Å": "O 2.16, O 2.22, O 2.54", "guest's_Bader_charge_e": 1.5, "cell's_moment_μB": 1.0, "guest's_Hirshfeld_moment_μB": 0.78, "highest_filled_level": {"over_the_film's_valence_edge_eV": -0.36, "share_on_the_guest": 0.69}, "lowest_empty_level": {"over_the_film's_valence_edge_eV": 1.52, "share_on_the_guest": 0.69}, "atoms_within_3.6_Å_of_the_guest_xyz": "O -1.86 0.03 1.10; O 0.66 -1.05 1.84; O -2.27 0.24 -1.11; B -2.81 0.39 0.13; O 0.41 -2.97 0.22; O 2.58 1.61 0.42; B 1.31 -0.32 2.91; O 1.56 0.97 2.69; B -2.06 0.07 2.56; O 1.79 1.83 -2.10; Si 1.09 -2.72 1.64"}}}, "+3": {"mean_from_its_crystal_eV": {"r²SCAN": 7.97, "r²SCAN+rVV10": 7.64, "PBEsol": 7.59}, "mean_from_the_free_atom_eV": {"r²SCAN": 5.43, "r²SCAN+rVV10": 4.85, "PBEsol": 4.49, "HSE06": 4.75, "DD-PBE0": 4.05}, "r²SCAN_lowest_sites": {"cell 1": {"from_its_crystal_eV": 7.64, "charge_correction_in_that_eV": 3.17, "film's_bonds_changed": {"broken": {"Si–O": 1}, "made": {"Si–O": 1}}, "neighbours_Å": "O 1.89, O 2.21, O 2.30, O 2.56", "guest's_Bader_charge_e": 2.08, "cell's_moment_μB": 0, "lowest_empty_level": {"over_the_film's_valence_edge_eV": 1.06, "share_on_the_guest": 0.57}, "atoms_within_3.6_Å_of_the_guest_xyz": "O -1.73 -0.26 0.71; O -0.48 2.13 0.33; O 1.15 -0.79 1.82; O 0.34 -2.48 0.53; B 1.36 -2.12 1.34; O -0.96 -2.27 -1.53; B -2.58 -1.33 1.02; Si 0.15 3.08 -0.97; B -1.74 2.60 0.96; Si -1.01 -3.13 -0.16; O 1.69 2.66 -1.06; O 2.54 -1.34 -1.86; O 3.34 0.75 -0.48; O -0.67 2.57 -2.26; O -2.24 -2.63 0.76"}, "cell 2": {"from_its_crystal_eV": 8.3, "charge_correction_in_that_eV": 3.73, "film's_bonds_changed": "none", "neighbours_Å": "O 2.10, O 2.11, O 2.41, O 2.46", "guest's_Bader_charge_e": 2.12, "cell's_moment_μB": 0, "lowest_empty_level": {"over_the_film's_valence_edge_eV": 0.33, "share_on_the_guest": 0.56}, "atoms_within_3.6_Å_of_the_guest_xyz": "O -1.80 0.54 0.94; O 0.41 -0.81 1.91; O 1.58 1.74 0.53; O 0.10 -2.45 0.16; O -2.41 0.42 -1.31; B -2.84 0.70 -0.07; Si 0.78 -2.49 1.66; B 0.92 -0.11 3.09; O 1.39 2.06 -2.11; B -2.29 0.60 2.39; O 1.00 1.21 2.98; Si 2.00 2.77 -0.80"}}}}, "run_times": ["the guest's starting places, by geometry alone, 2 runs: 14 to 17 s each on 4 vCPUs (AMD EPYC 9755).", "relaxations with a learned potential, and not DFT, 20 runs (111 atoms): 4 to 32 s each on one shared H100.", "relaxations at each charge, in r²SCAN at the searches' cutoff, in our DFT code, 2 runs (111 atoms): 273 to 312 s each on one H100.", "single points in r²SCAN, then r²SCAN+rVV10, then PBEsol, with the search for lower states, in our DFT code, 12 runs (110 to 111 atoms): 58 to 858 s each on 8 vCPUs (AMD EPYC, AMD EPYC 9755).", "single points in HSE06, then DD-PBE0, with the search for lower states, in our DFT code, 2 runs (110 atoms): 16 to 19 s each on one H200.", "single points in HSE06, then DD-PBE0, with the search for lower states, in our DFT code, 10 runs (111 atoms): 22 to 53 s each on one H100.", "relaxations of the film with the guest taken out, in r²SCAN at the searches' cutoff, in our DFT code, 2 runs (110 atoms): 523 to 604 s each on 4 vCPUs (AMD EPYC 9755).", "single points in r²SCAN, with the search for lower states, in our DFT code, 2 runs (110 atoms): 65 to 90 s each on 8 vCPUs (AMD EPYC 9755).", "the free atom in r²SCAN, in our DFT code (1 atoms): 38 s on 8 vCPUs (AMD EPYC).", "the free atom in r²SCAN+rVV10, in our DFT code (1 atoms): 64 s on 8 vCPUs (AMD EPYC).", "the free atom in PBEsol, in our DFT code (1 atoms): 25 s on 8 vCPUs (AMD EPYC).", "the free atom in HSE06, in our DFT code (1 atoms): 30 s on 8 vCPUs (AMD EPYC).", "the free atom in DD-PBE0, in our DFT code (1 atoms): 51 s on 8 vCPUs (AMD EPYC).", "the guest's own crystal, relaxed in r²SCAN, in our DFT code (2 atoms): 23 s on 8 vCPUs (AMD EPYC).", "the guest's own crystal, relaxed in r²SCAN+rVV10, in our DFT code (2 atoms): 21 s on 8 vCPUs (AMD EPYC).", "the guest's own crystal, relaxed in PBEsol, in our DFT code (2 atoms): 15 s on 8 vCPUs (AMD EPYC)."]}